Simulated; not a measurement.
{"formula": "MnMo2S4", "space_group": "C2/m", "property": "refractive index and optical absorption", "method": {"name": "r²SCAN by independent particles, moved to HSE06's gap, without excitons, local fields, phonons or spin–orbit coupling", "program": "dft", "known_error": "We have no test on magnets, and in our tests on 54 other crystals with direct gaps over 1.2 eV, it missed the refractive index measured below the gap by 3% on average."}, "notes": ["The onsets share the error of HSE06's gap. In our tests on 44 magnetic insulators of 3d metals, HSE06 missed the measured gap, mostly an edge of absorption, by 0.7 eV on average, and was usually too wide.", "The remaining notes are on the crystal's structure and ground state.", "r²SCAN can choose the wrong magnetic order, or give one to a crystal that really has none."], "caution": "Some of these results are doubtful; see the notes after them.", "values": {"refractive_index_at_long_wavelengths": 3.94, "electronic_permittivity": 15.5, "refractive_index_at_589_nm": 3.75, "refractive_index_at_589_nm_by_polarisation": {"along b": 3.13, "at 5° from a": 3.64, "nearly perpendicular to the ab plane": 4.44}, "birefringence_at_long_wavelengths": 1.218, "birefringence_at_589_nm": 1.31, "abbe_number": null, "onset_of_direct_absorption_at_1_per_μm_eV": 1.11, "onset_above_band_gap_eV": 0.02, "onset_of_direct_absorption_at_10_per_μm_eV": 1.28, "direct_absorption_at_589_nm_per_μm": 25, "efficiency_of_an_ideal_solar_cell_0.5_μm_thick_by_direct_absorption_percent": 32.2}, "structure": {"cell": {"a": 13.276, "b": 3.305, "c": 5.936, "beta": 113.15}, "sites": [["Mn", "2a", 0, 0, 0], ["Mo", "4i", 0.2565, 0, 0.3135], ["S", "4i", 0.1127, 0, 0.4541], ["S", "4i", 0.3574, 0, 0.0163]], "relaxed_in": "r²SCAN", "starting_structure": "a guess, made by putting other elements into another crystal's structure, and relaxing or resizing it with learned potentials"}, "ground_state": {"method": "r²SCAN", "program": "dft", "energy_above_hull_meV_per_atom": 40, "magnetic_order": "antiferromagnetic"}, "notes_on_the_results": {"notes": ["Every transition is moved up by 0.77 eV, which makes the least direct gap 1.11 eV, as in HSE06. That is also its band gap, to within 0.02 eV.", "The transition across r²SCAN's least direct gap is weak: its Kane energy 2|p|²/m is 0.23 eV, as a mean over polarisations. That is summed over the 2 transitions within about 0.03 eV of the lowest. The first transition at that point whose mean Kane energy is 1 eV or more lies 2.52 eV higher.", "Some polarisation reaches 1 per μm at 1.11 eV, and at 1.33 eV all of them do, a spread of 0.22 eV. The first polarisation lies at 13° from b and the last at 27° from a, 89° apart.", "Up to 8 eV, the mean ε₂, smoothed by 0.1 eV, has peaks of 14 at 1.4 eV, 12 at 3.1 eV and 10 at 6.6 eV.", "Light of 589 nm lies above the direct gap, so the index there is the real part of a complex one, which we haven't tested and which can change fast with the wavelength. The mean index doesn't rise from 656 nm to 486, where it is 4.07 and 3.81, so it has no Abbe number.", "Sunlight (AM1.5G) offers 44.3 mA/cm² above the band gap of 1.09 eV, of which a film 500 nm thick on a mirror, with no reflection at its front, absorbs 43.7. With only the radiative loss of a perfect absorber with that gap, a film's efficiency would be 32.2%. That is as uncertain as the absorption near the edge.", "The shift exceeds the gap that it corrects, so the strength of the absorption near the edge is uncertain. Where that absorption is strong, the index is uncertain too, even at long wavelengths. In a magnet one shift for all transitions is crude, and those within an ion's own shell, which colour many such crystals, are missing. Its magnetic order, with its orbitals, has less symmetry than the given structure, and so adds to any difference between polarisations. Domains, or warmth, would average that part out.", "HSE06 can hold up moments and open a false gap in a compound of a 4d or 5d metal that is really a metal, as many ruthenates and molybdates are.", "The remaining notes are on the crystal's structure and ground state.", "In its magnetic order, a distortion strains the crystal by up to 0.3% and shifts atoms by up to 0.01 Å, which is averaged out in the structure that is given.", "Without a U, the gap in r²SCAN of a compound with moments on an open d shell can be several times too narrow."]}, "run_times": {"this_property": ["HSE06 single point with band energies (28 atoms, 18 k-points, bands at 12 k-points, spin-polarised): 1.9 min on 16 vCPUs (AMD EPYC).", "r²SCAN single point with independent-particle optics (28 atoms, 144 k-points, 36-point k-mesh for the optics, 290 bands, k·p interpolation between the k-points, spin-polarised): 3.0 min on 16 vCPUs (AMD EPYC).", "r²SCAN single point with independent-particle optics (28 atoms, 144 k-points, 1 k-point for the optics, 93 empty bands, spin-polarised): 2.6 min on 16 vCPUs (AMD EPYC).", "Together these used 2.0 vCPU-hours."]}}